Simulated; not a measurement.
{"formula": "Ti4PdIn5", "space_group": "P4/mmm", "property": "relaxed structure and formation energy", "method": {"name": "r²SCAN", "program": "dft", "known_error": "On alloys and other crystals with few anions or none in our tests, it missed measured formation enthalpies by 0.05 eV per atom and volumes by 1.5% on average. Its competing phases and elements may have used any of our builds. Put on one zero, their energies agreed within 0.13 meV per atom in nine of ten, but about one magnetic run in fifty ended in another state."}, "notes": ["A learned potential took the relaxation's first steps, and DFT finished it. No distortion of lower symmetry was looked for, except any that an order of spins or orbitals brings, so the crystal may be unstable against one.", "The hull is built from a list of measured and predicted phases of these elements, in the same method. Most of those were relaxed by a learned potential and then loosely by DFT, which in a few left the potential's cell as it was.", "In our tests the cohesive energies of 22 transition metals missed by 0.4 eV per atom on average, and a compound carries its elements' errors in proportion.", "The states at the Fermi level are averaged over about 0.1 eV.", "A label such as Ti1 counts that element's sites, in the structure's order.", "The formation energy is relative to ω-Ti (lower in r²SCAN than its usual form), fcc Pd (ferromagnetic in r²SCAN, unlike the real metal; the moments lower that metal by about 10 meV per Pd atom) and tetragonal In.", "Our list of phases has no other structure of this formula, so none was compared.", "r²SCAN can give a metal moments that are too large, or that the real one lacks, and can choose the wrong order."], "values": {"formation_energy_eV_per_atom": -0.315, "energy_above_hull_meV_per_atom": 22, "cohesive_energy_eV_per_atom": 3.8, "band_gap_eV": 0.0, "states_at_fermi_level_per_eV_per_atom": 0.54, "unenhanced_sommerfeld_coefficient_mJ_per_K2_per_mol_of_atoms": 1.28, "density_g_per_cm3": 7.68, "volume_Å3_per_atom": 18.85, "magnetic_order": "antiferromagnetic", "kind_of_order_is_decided_in_this_method": true, "net_moment_μB_per_formula_unit": 0.0, "dimensions_of_bonding": 3, "is_polar": false, "nearest_neighbours_Å": {"Pd–In": 2.83, "Ti–In": 2.97}, "neighbours": {"Ti1": "8 In (4 at 2.97 and 4 at 3.02 Å) and 4 Ti at 3.02 Å [cuboctahedron]", "Ti2": "8 In (4 at 3.01 and 4 at 3.02 Å) and 4 Ti at 3.02 Å [cuboctahedron]", "Pd": "8 In at 2.83 Å and 4 Pd at 3.02 Å [cuboctahedron]", "In1": "8 Ti at 3.02 Å and 4 In at 3.02 Å [cuboctahedron]", "In2": "4 Pd at 2.83 Å, 4 Ti at 2.97 Å and 4 In at 3.02 Å [cuboctahedron]", "In3": "8 Ti (4 at 3.01 and 4 at 3.02 Å) and 4 In at 3.02 Å [cuboctahedron]"}, "shortest_distances_of_other_pairs_Å": {"Ti–Pd": 3.92}, "lowest_mixture_of_other_formulas": [{"formula": "TiIn", "space_group": "P4/mmm", "share_of_atoms": 0.7, "formation_energy_eV_per_atom": -0.263, "structure_is_from": "the Materials Project"}, {"formula": "Pd2In3", "space_group": "P-3m1", "share_of_atoms": 0.167, "formation_energy_eV_per_atom": -0.556, "structure_is_from": "the Materials Project"}, {"formula": "Ti3Pd2In3", "space_group": "P-62m", "share_of_atoms": 0.133, "formation_energy_eV_per_atom": -0.451, "structure_is_from": "OQMD"}], "energy_above_that_mixture_meV_per_atom": 22}, "structure": {"cell": {"a": 3.024, "c": 20.612}, "sites": [["Ti", "2g", 0, 0, 0.19], ["Ti", "2g", 0, 0, 0.3965], ["Pd", "1a", 0, 0, 0], ["In", "1d", 0.5, 0.5, 0.5], ["In", "2h", 0.5, 0.5, 0.0897], ["In", "2h", 0.5, 0.5, 0.2935]], "relaxed_in": "r²SCAN", "before_relaxation": {"source": "a calculated one from the Alexandria database", "space_group": "P4/mmm", "cell": {"a": 3.041, "c": 20.493}, "sites": [["Ti", "2g", 0, 0, 0.1922], ["Ti", "2g", 0, 0, 0.3974], ["Pd", "1a", 0, 0, 0], ["In", "1d", 0.5, 0.5, 0.5], ["In", "2h", 0.5, 0.5, 0.0917], ["In", "2h", 0.5, 0.5, 0.2952]]}}, "notes_on_the_results": {"notes": ["The relaxed crystal is itself among the listed phases, one from Alexandria."]}, "run_times": {"relaxation_and_ground_state": ["The learned potential PET-MAD, first guess at the structure, which DFT may not use (10 atoms): 16 s on 4 vCPUs (AMD EPYC).", "r²SCAN single point, 13 runs: from 10 s (10 atoms, 162 k-points, light settings) to 45 s (20 atoms, 81 k-points, spin-polarised, light settings) on 4 vCPUs (AMD EPYC), summing to 5.5 min.", "r²SCAN single point, 10 runs (spin-polarised): from 13 s (20 atoms, 128 k-points, light settings) to 30 s (20 atoms, 256 k-points) on 16 vCPUs (AMD EPYC), summing to 3.3 min.", "r²SCAN relaxation, 3 runs (spin-polarised): from 17 s (10 atoms, 196 k-points, 5 steps) to 29 s (20 atoms, 98 k-points, 4 steps) on 16 vCPUs (AMD EPYC), summing to 67 s.", "r²SCAN single point with band energies (20 atoms, 256 k-points, bands at 77 k-points, spin-polarised): 46 s on 16 vCPUs (AMD EPYC).", "Together these used 1.8 vCPU-hours."]}}